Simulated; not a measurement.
{"formula": "Y4SbAs2Te", "space_group": "P2/m", "property": "plasma frequency and Fermi velocity", "method": {"name": "r²SCAN+rVV10", "program": "The DFT code and BoltzTraP2 26.3.1", "known_error": "In our tests on 28 metals, its plasma frequencies missed the measured ones by 13% in the median and were mostly too high, most of all in the magnets Fe and FeSn, at 1.7 and 2.6 times the measured."}, "notes": ["BoltzTraP2 interpolated the bands from 732 irreducible k-points. The sums over the Fermi surface are at 300 K, without spin–orbit coupling. The plasma frequency is Drude's, unscreened. All electrons are taken to have one mean free path λ, which isn't calculated. Correlations that make electrons heavier are left out."], "values": {"plasma_frequency_eV": 3.61, "rms_fermi_velocity_1e5_m_per_s": 7.49, "resistivity_times_mean_free_path_1e-16_ohm_m2": 28.4, "lowest_plasma_frequency_eV": 3.42, "highest_plasma_frequency_eV": 3.75, "resistivity_times_mean_free_path_along_best_axis_1e-16_ohm_m2": 26.7, "resistivity_times_mean_free_path_along_worst_axis_1e-16_ohm_m2": 30.5}, "structure": {"cell": {"a": 7.294, "b": 4.206, "c": 7.378, "beta": 109.15}, "sites": [["Y", "2m", 0.2373, 0, 0.7255], ["Y", "2n", 0.2531, 0.5, 0.2705], ["Sb", "1a", 0, 0, 0], ["As", "1f", 0, 0.5, 0.5], ["As", "1g", 0.5, 0, 0.5], ["Te", "1e", 0.5, 0.5, 0]], "relaxed_in": "r²SCAN+rVV10", "starting_structure": "a calculated one from the Alexandria database"}, "ground_state": {"method": "r²SCAN+rVV10", "program": "dft", "energy_above_hull_meV_per_atom": 10, "magnetic_order": "none"}, "notes_on_the_results": {"notes": ["The plasma frequency is 3.75 eV along b, 3.65 at 2° from a and 3.42 at 2° from the normal to the ab plane, with a root mean square of 3.61. On their own k-mesh, these sums have 0.24 states per eV and atom at the Fermi level.", "The resistivity times λ is 26.7 × 10⁻¹⁶ Ω m² along b, 28.1 at 6° from the normal to the bc plane and 30.5 at 6° from c, with a harmonic mean of 28.4."]}, "run_times": {"this_property": ["r²SCAN+rVV10 single point with band energies, 5 runs (8 atoms, 240 k-points): from 9 s (bands at 104 k-points) to 20 s (bands at 732 k-points) on 16 vCPUs (AMD EPYC), summing to 64 s.", "BoltzTraP2, band interpolation and Boltzmann transport, 3 runs (8 atoms, 2 bands): from 4 s (104 irreducible k-points) to 6 s (732 irreducible k-points) on 4 vCPUs (AMD EPYC), summing to 14 s.", "Together these used 18 vCPU-minutes."]}}